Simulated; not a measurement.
{"formula": "Cu2NiF6", "space_group": "C2/c", "property": "relaxed structure and formation energy", "method": {"name": "r²SCAN+U (U = 3 eV on Cu and 2.4 eV on Ni)", "program": "dft", "known_error": "On oxides, oxysalts and halides of mono- and divalent Cu in our tests, each left out of the fit of its elements' energies, it missed measured formation enthalpies by 0.02 eV per atom on average. Its competing phases and elements may have used any of our builds. Put on one zero, their energies agreed within 0.13 meV per atom in nine of ten, but about one magnetic run in fifty ended in another state."}, "notes": ["A learned potential took the relaxation's first steps, and DFT finished it. No distortion of lower symmetry was looked for, except any that an order of spins or orbitals brings, so the crystal may be unstable against one.", "The hull is built from a list of measured and predicted phases of these elements, in the same method. Most of those were relaxed by a learned potential and then loosely by DFT, which in a few left the potential's cell as it was.", "The energies of the metals with a U, and of O₂, F₂ and Cl₂, each have a shift that is fitted to measured formation enthalpies.", "In our tests on fluorides of Cr and Co, the method favoured the metal's higher valence by about 0.2 eV per metal atom, which bears on the energy above the hull.", "A label such as F1 counts that element's sites, in the structure's order.", "The formation energy is relative to Cu's fitted energy, Ni's fitted energy and F₂'s fitted energy.", "Our list of phases has no other structure of this formula, so none was compared.", "In our tests on five chlorides and bromides, the gap in r²SCAN with a U was up to 1.5 eV too narrow. We have tested no fluoride, whose gap may be several eV too narrow.", "r²SCAN+U can choose the wrong magnetic order, or give one to a crystal that really has none.", "Where Cu is beyond divalent, the gap and the moments can be false: r²SCAN with a U gave both to LaCuO₃, whose films are paramagnetic metals (Wang et al., arXiv:2504.07369, 2025)."], "caution": "Some of these results are doubtful; see the notes after them.", "values": {"formation_energy_eV_per_atom": -1.934, "energy_above_hull_meV_per_atom": 88, "band_gap_eV": 2.81, "gap_is_direct": false, "least_direct_gap_eV": 2.85, "density_g_per_cm3": 4.85, "volume_Å3_per_atom": 11.4, "magnetic_order": "antiferromagnetic", "kind_of_order_is_decided_in_this_method": true, "net_moment_μB_per_formula_unit": 0.0, "dimensions_of_bonding": 3, "is_polar": false, "nearest_neighbours_Å": {"Cu–F": 1.84, "Ni–F": 1.96}, "neighbours": {"Cu": "6 F (4 at 1.84 to 1.97 and 2 at 2.42 to 2.56 Å) [1 more F at 2.89 Å]", "Ni": "6 F (2 at 1.96, 2 at 2.02 and 2 at 2.06 Å) [NiF₆ octahedron, angles 83 to 99°]", "F1": "4 Cu (2 at 1.93 to 1.97 and 2 at 2.42 to 2.56 Å, the nearest two 104° apart)", "F2": "1 Cu at 1.94 Å and 2 Ni at 2.02 and 2.06 Å", "F3": "1 Cu at 1.84 Å and 1 Ni at 1.96 Å (Cu–F–Ni 136°)"}, "shortest_distances_of_other_pairs_Å": {"Ni–Ni": 3.06, "Cu–Cu": 3.07, "Cu–Ni": 3.52}, "lowest_mixture_of_other_formulas": [{"formula": "CuF2", "space_group": "P2_1/c", "share_of_atoms": 0.667, "formation_energy_eV_per_atom": -1.878, "structure_is_from": "the Materials Project"}, {"formula": "NiF2", "space_group": "P4_2/mnm", "share_of_atoms": 0.333, "formation_energy_eV_per_atom": -2.309, "structure_is_from": "the Materials Project"}], "energy_above_that_mixture_meV_per_atom": 88}, "structure": {"cell": {"a": 8.7, "b": 10.117, "c": 4.937, "beta": 109.18}, "sites": [["Cu", "8f", 0.1394, 0.1002, 0.1083], ["Ni", "4e", 0, 0.4106, 0.25], ["F", "8f", 0.099, 0.0879, 0.5707], ["F", "8f", 0.1371, 0.4391, 0.6635], ["F", "8f", 0.137, 0.281, 0.143]], "relaxed_in": "r²SCAN+U (U = 3 eV on Cu and 2.4 eV on Ni)", "before_relaxation": {"source": "a calculated one from the Alexandria database", "space_group": "C2/c", "cell": {"a": 8.885, "b": 10.09, "c": 5.217, "beta": 111.06}, "sites": [["Cu", "8f", 0.1376, 0.0984, 0.1214], ["Ni", "4e", 0, 0.4104, 0.25], ["F", "8f", 0.0975, 0.091, 0.5687], ["F", "8f", 0.1355, 0.4383, 0.6584], ["F", "8f", 0.1389, 0.282, 0.1515]]}}, "notes_on_the_results": {"notes": ["Through its 6 F, Cu shares edges with 5 Cu, and corners with 2 Cu (Cu–F–Cu 164°) and 3 Ni. Through its 6 F, Ni shares edges with 2 Ni, and corners with 6 Cu.", "Occupations of the d shells' natural orbitals, out of 1 for each spin, with U = 3 eV on Cu and 2.4 eV on Ni: Cu, majority 1.00 × 2, 0.99 × 3 and minority 1.00 × 2, 0.99 × 2, 0.23; Ni, majority 1.00 × 3, 0.99 × 2 and minority 1.00 × 3, 0.10, 0.09.", "The electrons with a U may settle in several states, and this is the lowest that a search found in this cell.", "The band gap is indirect, from a point near k = (0.27, 0, 0.19) to the zone-boundary point k = (0, 1, 0). The least direct gap lies at the zone-boundary point k = (0, 1, 0). Here k is in the reciprocal axes of the conventional cell."]}, "run_times": {"relaxation_and_ground_state": ["The learned potential PET-OMat, first guess at the structure, which DFT may not use (18 atoms): 12 s on 4 vCPUs (AMD EPYC).", "r²SCAN+U single point, 14 runs (18 atoms): from 8 s (45 k-points, light settings) to 26 s (45 k-points, spin-polarised, light settings) on 4 vCPUs (AMD EPYC), summing to 4.6 min.", "r²SCAN+U single point, 19 runs (spin-polarised): from 10 s (18 atoms, 80 k-points, light settings) to 40 s (18 atoms, 200 k-points) on 16 vCPUs (AMD EPYC), summing to 5.1 min.", "r²SCAN+U search for the lowest filling of the orbitals, 2 runs (18 atoms, 12 k-points, spin-polarised, light settings): 20 to 42 s each on 4 vCPUs (AMD EPYC).", "r²SCAN+U relaxation, 3 runs (18 atoms, 45 k-points, spin-polarised): from 13 s (5 steps) to 23 s (7 steps) on 16 vCPUs (AMD EPYC), summing to 58 s.", "r²SCAN+U single point with band energies, 2 runs (18 atoms, 200 k-points, spin-polarised): 33 s (bands at 16 k-points) and 47 s (bands at 94 k-points) on 16 vCPUs (AMD EPYC).", "Together these used 2.4 vCPU-hours."]}}